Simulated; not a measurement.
{"formula": "KPb2Cl5", "space_group": "P2_1/c", "property": "the band gap in LAK, TASK, mTASK or HLE17, semilocal stand-ins for a hybrid", "method": {"name": "a meta-GGA made for gaps, starting from the crystal as relaxed in r²SCAN+rVV10", "program": "VASP 6.6.1", "settings": {"functional": "TASK"}, "run_in": "TASK", "in_general": "Each meta-GGA is self-consistent on the ground state's structure and magnetic order, without spin–orbit coupling. Against measured gaps, our mean signed errors for s–p semiconductors and for insulators over 4.5 eV were: TASK +0.1 and −0.5 eV, mTASK +0.4 and +0.5, LAK −0.2 and −2.4, HLE17 −0.3 and −1.7, and r²SCAN −0.6 and −2.5. All were low for oxides with empty d shells, and TASK averaged −0.7 in oxides and fluorides. VASP gives the levels, and our own scripts find the band edges. Any check in GPAW calls Libxc through a wrapper of our own for LAK and HLE17, and makes some of its PAW files afresh.", "caveats": ["With Tl, Pb or Bi, TASK's gaps lay 0.9 eV over the measured ones on average in our 15 tests, partly for want of spin–orbit coupling."]}, "notes": ["With Tl, Pb or Bi, TASK's gaps lay 0.9 eV over the measured ones on average in our 15 tests, partly for want of spin–orbit coupling."], "structure": {"cell": {"a": 8.81, "b": 7.871, "c": 12.409, "beta": 89.98}, "sites": [["K", "4e", 0.0088, 0.0513, 0.3302], ["Pb", "4e", 0.2449, 0.5689, 0.4931], ["Pb", "4e", 0.5065, 0.0124, 0.3248], ["Cl", "4e", 0.0422, 0.1786, 0.0843], ["Cl", "4e", 0.2638, 0.6891, 0.7222], ["Cl", "4e", 0.2702, 0.156, 0.8113], ["Cl", "4e", 0.2747, 0.5386, 0.9988], ["Cl", "4e", 0.4571, 0.1671, 0.0978]], "relaxed_in": "r²SCAN+rVV10", "starting_structure": "a measured one from the Crystallography Open Database"}, "values": {"band_gap_in_TASK_in_eV": 5.16, "excess_of_the_least_direct_gap_over_the_band_gap_in_TASK_in_eV": 0.11}, "notes_on_the_results": {"notes": ["Band gap in TASK, by VASP, on the structure that r²SCAN+rVV10 gave: 5.16 eV, indirect, from Γ to a point near k = (0.06, 0.37, 0.33). The least direct gap is 5.27 eV, at a point near k = (0.14, 0.22, 0.13). Here k is in the reciprocal axes of the conventional cell.", "Band gap in r²SCAN+rVV10 itself, by our DFT code in the ground state: 4.03 eV, indirect, from Γ to a point near k = (0.06, 0.39, 0.33)."]}, "run_times": {"this_calculation": ["VASP, TASK ground state and band-edge search (32 atoms, 18 k-points): 78 min on 16 vCPUs (AMD EPYC)."]}}